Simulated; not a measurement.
{"conductor": "Cu (fcc)", "boundary": "Σ9 (221)[1-10] symmetric tilt boundary", "disorientation_deg": 38.9, "guest": "H", "series": ["The resistance that guests add to the Σ9 (221)[1-10] symmetric tilt boundary of Cu (fcc)", "The resistance that H adds to conductors' grain boundaries"], "method": "Landauer transmission at zero bias between two semi-infinite perfect crystals, from plane-wave PAW DFT in our DFT code, in r²SCAN, PBEsol and LAK (the meta-GGA of Lebeda, Aschebrock and Kümmel), all on one structure. The junction's potential comes from a slab of 81 atoms, with about 15 Å or more of each crystal, k-points that span 38 Å or more, a Gaussian smearing of 0.1 eV and no search for lower electronic states. The program then solved that slab again with Fermi–Dirac occupations at 300 K, on k-points that it chose for an error of 1% in the resistance (336 inequivalent ones in r²SCAN, where the table of runs counts the first run's). Each crystal's potential comes from a bulk run of its own. The plane waves fade out smoothly around 510 eV in r²SCAN, 480 eV in PBEsol and 570 eV in LAK. The conductance per area, G, is averaged over the electrons' energies at 300 K, with the atoms at rest, and is summed over 1,041 inequivalent k-points in r²SCAN, which the program refined. With G₁ and G₂ the perfect crystals' ballistic conductances, the specific resistance is 1/G − (1/G₁ + 1/G₂)/2, a formula that takes the arriving electrons' directions to be randomised. 1 fΩ m² is 10⁻¹⁵ Ω m². Those sizes and methods are of the cell with 5.21 guests per nm². The clean boundary has the same cutoffs, in its own repeat.", "structure_found_by": "The clean boundary is flat, ordered and at 0 K. 1,177 trials on interatomic potentials, ranked by the learned potential PET-MAD, proposed its forms. r²SCAN relaxed the best in a periodic bicrystal, whose boundaries are about 12 Å apart, and this is the lowest that ended soundly, or the simplest that ties with it. It was then set between two perfect crystals at r²SCAN's lattice, which were held at the offset of that bicrystal's grains, and r²SCAN relaxed the 18 Å between them again, in a slab with about 7 Å or more of each. At 1.3 guests per nm², a learned potential proposed the guest's sites, r²SCAN relaxed 8 of them, and the lowest sound one was taken. Each denser cell starts from that site in a smaller repeat, with no new search, so it needn't be the lowest form at its coverage, and whether it would form wasn't calculated. Every cell was relaxed as a bicrystal with guests at one of its two boundaries, whose grains could part and slide, and then between perfect crystals as the clean one was. The guests are an ordered array, and not a random one. The dilute guest had no moment over 0.1 μB, so no cell has spin.", "tests": "On 15 ordered grain boundaries in 11 conductors, 25 Å of each crystal in the slab changed the resistance by at most 0.5%. Relaxing a region about 10 Å thicker around each of those boundaries changed its resistance by at most 2%. As a second code, SIESTA with TBtrans repeated 200 of our smaller ordered boundaries in PBEsol, on the same structures and by the same formula. Of those, 95 had a guest, and 183 were drawn at random. It gave no result on 2 more. Our DFT code's whole resistance differed from SIESTA's by a median 1.3%, and by at most 20%. In seven null tests, in which the guest was the host's own atom in a shaken supercell, the resistance came within 1.5% of the clean boundary's, and our margin for a real change is twice that. Without the refined run, what the guests add in the main method moved by a median 0.2% of the clean boundary's resistance, and by at most 3%, in 51 cells of 19 cases. A null test at copper's coherent twin was then 3.6% off, so without that run the margin is 7% at a boundary that reflects under a tenth.", "lab_check": "We found no usable measurement of what a known amount of an impurity adds to a boundary's resistance. On elemental metals' clean boundaries this method missed its lab check, as in earlier studies, since real polycrystals resisted up to several times as much.", "the_dilute_site": {"about": "In r²SCAN, PBEsol and RPBE, on r²SCAN's structures, scaled to each method's lattice, at a fixed length and at 0 K. A negative energy favours the boundary over the guest's lowest site in the bulk. In 20 tests, twice the area moved such an energy by about 0.04 eV on average (3 to 6% of the mean size), and by 0.2 eV at most. The lab check above isn't of these energies.", "sort": "an added atom", "distance_from_the_boundary's_plane_A": 1.03, "segregation_energy_eV": {"r²SCAN": -0.2, "PBEsol": -0.18, "RPBE": -0.15}}, "by_coverage": [{"guests_per_nm2": 1.3, "guests'_spacing_along_their_rows_and_between_those_A": [9.1, 8.4], "doubts": ["Some of these results are doubtful; see the notes after them."], "results": {"r²SCAN": {"specific_resistance_fOhm_m2": 0.268, "conductance_per_fOhm_m2": 0.8728, "perfect_crystal's_ballistic_conductance_per_fOhm_m2": 1.14, "percent_of_channels_reflected": 23.4, "program's_estimate_of_the_k_sum's_error_in_the_conductance_percent": 0.6}, "PBEsol": {"specific_resistance_fOhm_m2": 0.261, "conductance_per_fOhm_m2": 0.8783, "perfect_crystal's_ballistic_conductance_per_fOhm_m2": 1.14, "percent_of_channels_reflected": 22.9, "program's_estimate_of_the_k_sum's_error_in_the_conductance_percent": 0.6}, "LAK": {"specific_resistance_fOhm_m2": 0.276, "conductance_per_fOhm_m2": 0.8654, "perfect_crystal's_ballistic_conductance_per_fOhm_m2": 1.14, "percent_of_channels_reflected": 23.9, "program's_estimate_of_the_k_sum's_error_in_the_conductance_percent": 0.6}}, "clean_boundary's_specific_resistance_fOhm_m2": {"r²SCAN": 0.248, "PBEsol": 0.245, "LAK": 0.253}, "added_resistance_fOhm_m2": {"r²SCAN": 0.02, "PBEsol": 0.016, "LAK": 0.023}, "added_as_percent_of_the_clean": {"r²SCAN": 8, "PBEsol": 6, "LAK": 9}, "agreement": "All 3 methods with a value have it raise the resistance, by 6% to 9%.", "in_r²SCAN": {"guest's_neighbours_within_1.25_times_its_shortest_bonds_A": {"Cu": [1.78, 1.78, 1.78, 1.79, 2.11]}, "widening_over_the_clean_boundary_A": 0.01, "grains'_slide_from_the_start_A": 0.0, "largest_change_in_a_distance_under_3.5_A_from_the_start_A": 0.01, "guest's_Bader_charge_e": -0.27}, "notes_on_the_results": {"doubts": ["In r²SCAN this cell or the clean one lacks the second, refined self-consistent run, so their difference is less sure."]}}, {"guests_per_nm2": 2.61, "guests'_spacing_along_their_rows_and_between_those_A": [5.1, 7.6], "results": {"r²SCAN": {"specific_resistance_fOhm_m2": 0.286, "conductance_per_fOhm_m2": 0.8595, "perfect_crystal's_ballistic_conductance_per_fOhm_m2": 1.14, "percent_of_channels_reflected": 24.6, "program's_estimate_of_the_k_sum's_error_in_the_conductance_percent": 0.7}, "PBEsol": {"specific_resistance_fOhm_m2": 0.274, "conductance_per_fOhm_m2": 0.8689, "perfect_crystal's_ballistic_conductance_per_fOhm_m2": 1.14, "percent_of_channels_reflected": 23.8, "program's_estimate_of_the_k_sum's_error_in_the_conductance_percent": 0.6}, "LAK": {"specific_resistance_fOhm_m2": 0.298, "conductance_per_fOhm_m2": 0.8503, "perfect_crystal's_ballistic_conductance_per_fOhm_m2": 1.14, "percent_of_channels_reflected": 25.3, "program's_estimate_of_the_k_sum's_error_in_the_conductance_percent": 0.7}}, "clean_boundary's_specific_resistance_fOhm_m2": {"r²SCAN": 0.248, "PBEsol": 0.245, "LAK": 0.253}, "added_resistance_fOhm_m2": {"r²SCAN": 0.038, "PBEsol": 0.029, "LAK": 0.045}, "added_as_percent_of_the_clean": {"r²SCAN": 15, "PBEsol": 12, "LAK": 18}, "agreement": "All 3 methods with a value have it raise the resistance, by 12% to 18%.", "in_r²SCAN": {"guest's_neighbours_within_1.25_times_its_shortest_bonds_A": {"Cu": [1.77, 1.77, 1.78, 1.79, 2.13]}, "widening_over_the_clean_boundary_A": 0.04, "grains'_slide_from_the_start_A": 0.02, "largest_change_in_a_distance_under_3.5_A_from_the_start_A": 0.1, "guest's_Bader_charge_e": -0.27}}, {"guests_per_nm2": 5.21, "guests'_spacing_along_their_rows_and_between_those_A": [2.5, 7.6], "results": {"r²SCAN": {"specific_resistance_fOhm_m2": 0.382, "conductance_per_fOhm_m2": 0.7935, "perfect_crystal's_ballistic_conductance_per_fOhm_m2": 1.14, "percent_of_channels_reflected": 30.3, "program's_estimate_of_the_k_sum's_error_in_the_conductance_percent": 0.7}, "PBEsol": {"specific_resistance_fOhm_m2": 0.359, "conductance_per_fOhm_m2": 0.8089, "perfect_crystal's_ballistic_conductance_per_fOhm_m2": 1.14, "percent_of_channels_reflected": 29.1, "program's_estimate_of_the_k_sum's_error_in_the_conductance_percent": 0.7}, "LAK": {"specific_resistance_fOhm_m2": 0.402, "conductance_per_fOhm_m2": 0.7804, "perfect_crystal's_ballistic_conductance_per_fOhm_m2": 1.14, "percent_of_channels_reflected": 31.4, "program's_estimate_of_the_k_sum's_error_in_the_conductance_percent": 0.7}}, "clean_boundary's_specific_resistance_fOhm_m2": {"r²SCAN": 0.248, "PBEsol": 0.245, "LAK": 0.253}, "added_resistance_fOhm_m2": {"r²SCAN": 0.134, "PBEsol": 0.114, "LAK": 0.149}, "added_as_percent_of_the_clean": {"r²SCAN": 54, "PBEsol": 46, "LAK": 59}, "agreement": "All 3 methods with a value have it raise the resistance, by 46% to 59%.", "in_r²SCAN": {"guest's_neighbours_within_1.25_times_its_shortest_bonds_A": {"Cu": [1.79, 1.79, 1.8, 1.8, 2.12]}, "widening_over_the_clean_boundary_A": 0.08, "grains'_slide_from_the_start_A": 0.06, "largest_change_in_a_distance_under_3.5_A_from_the_start_A": 0.12, "guest's_Bader_charge_e": -0.27}}], "the_boundary": {"about": "In r²SCAN, for the clean boundary in the periodic bicrystal. A bond joins atoms within 3.05 Å. An atom is disturbed if its neighbours lie, as a root mean square, over a tenth of the shortest bond from their places in either grain.", "lattice_constants_A": [3.576, 3.576, 3.576], "energy_J_m2": 0.876, "excess_volume_A3_per_A2": 0.25, "repeat's_area_A2": 19.2, "the_boundary's_plane_is": "a glide plane", "disturbed_atoms_per_nm2": 41.7, "net_bonds_missing_per_nm2": 31.3, "shortest_distances_A": {"bicrystal": {"Cu–Cu": 2.36}, "bulk": {"Cu–Cu": 2.53}}}, "structure_at_5.21_guests_per_nm2": {"guest's_place_among_the_atoms_between_counted_from_0": 16, "repeat_in_the_plane_A": [[2.5284, 0.0, 0.0], [0.0, 7.5851, 0.0]], "lower_crystal": {"fills_the_heights_below_A": 3.109, "vectors_A": [[-2.5284, 0.0, 0.0], [0.0, -7.5851, 0.0], [1.2642, 2.107, 0.5959]], "atoms_A": [["Cu", 0.008, 6.74, 6.386]]}, "atoms_between_A": [["Cu", 1.273, 3.792, 3.406], ["Cu", 0.009, 5.9, 4.0], ["Cu", 1.273, 0.418, 4.6], ["Cu", 0.009, 2.524, 5.19], ["Cu", 1.273, 4.641, 5.783], ["Cu", 0.009, 6.74, 6.393], ["Cu", 1.274, 1.254, 6.985], ["Cu", 0.009, 3.376, 7.553], ["Cu", 1.274, 5.483, 8.174], ["Cu", 0.01, 7.571, 8.793], ["Cu", 1.274, 2.116, 9.33], ["Cu", 0.01, 4.24, 9.934], ["Cu", 1.274, 6.287, 10.609], ["Cu", 0.01, 0.872, 11.138], ["Cu", 1.274, 2.97, 11.631], ["Cu", 0.01, 6.629, 12.727], ["H", 0.01, 0.767, 13.257], ["Cu", 1.274, 4.624, 13.319], ["Cu", 0.01, 2.491, 13.779], ["Cu", 1.274, 0.386, 14.467], ["Cu", 0.01, 5.851, 15.114], ["Cu", 1.274, 3.716, 15.646], ["Cu", 0.01, 1.635, 16.254], ["Cu", 1.274, 7.117, 16.874], ["Cu", 0.009, 4.991, 17.452], ["Cu", 1.273, 2.89, 18.042], ["Cu", 0.009, 0.791, 18.65], ["Cu", 1.273, 6.261, 19.241], ["Cu", 0.009, 4.154, 19.834], ["Cu", 1.273, 2.052, 20.433], ["Cu", 0.009, 7.528, 21.026]], "upper_crystal": {"fills_the_heights_above_A": 21.324, "vectors_A": [[2.5284, 0.0, 0.0], [0.0, 7.5851, 0.0], [-1.2642, -2.107, 0.5959]], "atoms_A": [["Cu", 1.273, 2.891, 18.046]]}}, "run_times": ["r²SCAN relaxation between two leads, in our DFT code, 4 runs (54 to 217 atoms): 12 to 31 s each on one H200.", "r²SCAN relaxation of a bicrystal and its third vector, in our DFT code, 4 runs (80 to 161 atoms): 11 to 15 s each on one H200.", "transmission in our DFT code, with no result as it passed its time limit: 7,204 s on one H200.", "r²SCAN transmission in our DFT code, in which at least one calculation stopped for want of memory: 875 s on 32 vCPUs (AMD EPYC).", "r²SCAN transmission in our DFT code, 4 runs (80 to 321 atoms): 95 to 1,889 s each on one H200.", "PBEsol transmission in our DFT code, 4 runs (80 to 321 atoms): 141 to 6,696 s each on one H200.", "LAK transmission in our DFT code, 4 runs (80 to 321 atoms): 90 to 5,387 s each on one H200.", "r²SCAN relaxation of a bicrystal and its third vector, in our DFT code, 2 runs (40 to 41 atoms): 14 to 61 s each on 16 vCPUs (AMD EPYC)."]}